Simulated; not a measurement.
{"formula": "Mg2NiZn3", "space_group": "R-3m", "property": "Bader charges", "method": {"name": "r²SCAN, with Bader's analysis of the density", "program": "our DFT code", "known_error": "In our tests on over 100 crystals, our DFT code's and VASP's mean charges of an element differed by 0.01 e in the median, and by about 0.3 e at most, in perchlorates, where our DFT code's match a calculation with all the electrons."}, "notes": ["A Bader charge is not an oxidation state: in a salt it's usually smaller, and in an alloy it also counts how the atoms share the space.", "Our own script averages the atoms' charges, and gives any maximum of the density on a bond between two like atoms of a non-metal or metalloid to those atoms.", "Electrons between the atoms, as in an electride, count as an atom's unless the density has a maximum there."], "values": {"mean_charges_e": {"Mg": 1.56, "Ni": -1.1, "Zn": -0.67}, "mean_basin_volumes_Å3": {"Mg": 6.3, "Ni": 19.9, "Zn": 19.0}}, "structure": {"cell": {"a": 5.029, "c": 12.268}, "sites": [["Mg", "6c", 0, 0, 0.3714], ["Ni", "3a", 0, 0, 0], ["Zn", "9d", 0.5, 0, 0.5]], "relaxed_in": "r²SCAN", "starting_structure": "a calculated one from the Alexandria database"}, "ground_state": {"method": "r²SCAN", "program": "our DFT code", "energy_above_hull_meV_per_atom": 0, "magnetic_order": "none"}, "run_times": {"this_property": ["Our DFT code, r²SCAN single point with Bader charges (6 atoms, 1,024 k-points): 17 s on 4 vCPUs (AMD EPYC)."]}}